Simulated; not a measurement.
{"formula": "Mg2GaSbN4", "space_group": "Pmn2_1", "property": "point defect", "of": {"defect": "Ga on Mg's site"}, "method": {"name": "r²SCAN supercell at one k-point, searched from several starting structures in PBEsol, relaxed in VASP, given its energies by single points in our DFT code, corrected for its size, and set against HSE06's band edges", "program": "VASP 6.6.1 for the supercells' structures, with our DFT code for their energies, our DFT code for the band edges and the permittivity, and pydefect 0.10.1 for the correction", "known_error": "This sort of defect wasn't checked systematically, but donors' levels deeper than 0.1 eV were 0.4 eV from measured ones on average, and anion vacancies' 0.6 eV; formation energies were 0.5 eV off for Schottky and Frenkel pairs, nearly all in halides, and a like calculation of neutral oxygen vacancies was 0.8 eV off. All those tests but the oxygen vacancies' had VASP's energies for the supercells, and not our DFT code's. The cells weren't relaxed again in our DFT code, which would usually change the energies only slightly."}, "notes": ["Charges from +1 to −1 were calculated, in a supercell of 64 atoms whose images lie 10.3 Å apart. There, at one mean-value k-point, away from Γ, VASP relaxed ten defect structures with PBEsol, and then, with r²SCAN, the best at each charge that the defect held. A relaxation stops, often at its first step in the second functional, once it is predicted to gain under 4 meV more in the first or 8 meV in the second, and that gain is counted. One that runs out of steps may have up to 50 meV left. The size correction (after Kumagai and Oba) uses a static permittivity of 7.9 to 9.8 by axis.", "The remaining notes are on the crystal's structure and ground state.", "The gap in r²SCAN is typically 20 to 30% too narrow, by our tests."], "caution": "Some of these results are doubtful; see the notes after them.", "structure": {"cell": {"a": 6.55, "b": 5.872, "c": 5.34}, "sites": [["Mg", "4b", 0.2497, 0.1658, 0], ["Ga", "2a", 0, 0.3377, 0.4949], ["Sb", "2a", 0, 0.6579, 0.9945], ["N", "2a", 0, 0.3436, 0.1298], ["N", "2a", 0, 0.6499, 0.6212], ["N", "4b", 0.2482, 0.1757, 0.6063]], "relaxed_in": "r²SCAN", "starting_structure": "a calculated one from the Alexandria database"}, "values": {"host_band_gap_eV": 2.64, "stable_charges": [1, 0], "further_charges_may_be_stable": true, "transition_levels": [{"charges": "+1/0", "above_valence_band_eV": 2.61, "below_conduction_band_eV": 0.03, "kind": "shallow donor"}], "formation_energy_with_fermi_level_at_valence_band_top_eV": {"+1": -1.38, "0": 1.23}, "formation_energy_with_fermi_level_in_mid_gap_eV": -0.06, "growth_for_these_energies": {"chemical_potentials_from_elements_at_0_K_eV": {"Ga": -1.24, "Mg": -1.49}, "in_equilibrium_with": ["elemental Sb", "solid GaN from the Materials Project", "solid Mg₂SbN₃ from the Materials Project", "solid Mg₃N₂ from the Materials Project"]}}, "ground_state": {"method": "r²SCAN", "program": "our DFT code", "energy_above_hull_meV_per_atom": null, "magnetic_order": "none"}, "notes_on_the_results": {"notes": ["Aligned by the mean electrostatic potential, HSE06's valence-band top lies 0.58 eV below r²SCAN's, and its conduction-band bottom 0.20 eV above r²SCAN's, whose gap is 1.86 eV with the supercell's settings. These values leave out spin–orbit coupling, which hardly changes the ground state's gap. Unless it is said below, a deep level stays put while those edges move, so its depth changes by that edge's shift.", "The formation energies and levels are from single points in our DFT code with r²SCAN, at the same k-point, on the structures that VASP relaxed: the perfect cell's and the defect's at a charge of +1. The elements' energies are our DFT code's too, as the chemical potentials are. The structures, the spins, the orbitals that decide which states count and the band masses are VASP's. So are r²SCAN's own gap and band edges above.", "The level (+1/0) is shallow: no deeper state of its electron was found by a search that began in PBEsol, and a hydrogen-like model with a calculated band mass of 0.2 free-electron masses binds it by roughly 0.034 eV.", "At a charge of +1, it has 4 N at 1.97 to 1.99 Å, where Mg had 4 N at 2.06 to 2.10 Å.", "By these energies the crystal can't form from N₂ at 1000 K and 1 bar (−1.03 eV for N), so the growth that needs the least of that gas is taken, whether or not it is the best.", "At a charge of −1 the extra electrons spread widely from each of the search's usual starting structures that settled in PBEsol, whose conduction band lies too low. So four distorted starting structures were relaxed again at a k-point where that band lies 0.68 eV higher. None gave a settled structure with those electrons localised in the gap. A DX centre isn't ruled out.", "With the Fermi level less than 1.38 eV above the valence-band top its energy is below zero, so it would form until it had pushed the Fermi level back.", "Only the nearest neighbours are listed, so longer bonds may be left out. HSE06 often makes so wide a gap too narrow, by a few tenths of an eV or, in the widest, by over 2 eV, so levels may lie further from one edge or both than is given, and one just inside the true gap may be missed. The edges' error also passes into the formation energies of charged states, and of those with a shallow or localised carrier."]}, "run_times": {"this_property": ["Our DFT code, r²SCAN single point (16 atoms, 48 k-points): 5 s on 4 vCPUs (AMD EPYC 9R45).", "Our DFT code, HSE06 single point with band energies (16 atoms, 54 k-points, bands at 2 k-points): 60 s on 16 vCPUs (AMD EPYC).", "Our DFT code, r²SCAN single point with band energies (16 atoms, 108 k-points, bands at 4 k-points): 16 s on 4 vCPUs (AMD EPYC).", "Our DFT code, r²SCAN DFPT Γ-point phonons, permittivity and Born charges with their ground state (16 atoms, 72 k-points, 336-point k-mesh for the density and further k-points of its own for the field's response): 1.8 min on 16 vCPUs (AMD EPYC).", "pydefect, finite-size charge corrections, 9 runs: 2 s each on 4 vCPUs (Intel Xeon), summing to 18 s.", "Our DFT code, r²SCAN single point, 2 runs (64 atoms, 1 k-point): 19 s (charged cell) and 40 s on 4 vCPUs (Intel Xeon).", "Its runs, timed or not, include those on the perfect crystal, and any on an element, but not those behind its hull of competing phases."]}}